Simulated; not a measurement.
{"formula": "LiCr2PaO8", "space_group": "I-4m2", "property": "refractive index and optical absorption", "method": {"name": "r²SCAN by independent particles, moved to HSE06's gap, without excitons, local fields, phonons or spin–orbit coupling", "program": "our DFT code", "known_error": "We have no test on magnets, and in our tests on 54 other crystals with direct gaps over 1.2 eV, it missed the refractive index measured below the gap by 3% on average."}, "notes": ["The onsets share the error of HSE06's gap. In our tests on 44 magnetic insulators of 3d metals, HSE06 missed the measured gap, mostly an edge of absorption, by 0.7 eV on average, and was usually too wide.", "The remaining notes are on the crystal's structure and ground state.", "Few compounds of Pa have been made, so a missing competing phase is likelier than usual.", "r²SCAN can choose the wrong magnetic order, or give one to a crystal that really has none."], "caution": "Some of these results are doubtful; see the notes after them.", "structure": {"cell": {"a": 6.917, "c": 6.383}, "sites": [["Li", "2a", 0, 0, 0], ["Cr", "2b", 0, 0, 0.5], ["Cr", "2c", 0, 0.5, 0.25], ["Pa", "2d", 0, 0.5, 0.75], ["O", "8i", 0.2018, 0, 0.3357], ["O", "8i", 0.3146, 0, 0.911]], "relaxed_in": "r²SCAN", "starting_structure": "a calculated one from the Alexandria database"}, "values": {"refractive_index_at_long_wavelengths": 2.24, "electronic_permittivity": 5.02, "refractive_index_at_589_nm": 2.42, "refractive_index_at_589_nm_by_polarisation": {"across c": 2.41, "along c": 2.42}, "birefringence_at_long_wavelengths": 0.041, "birefringence_at_589_nm": 0.007, "abbe_number": null, "onset_of_direct_absorption_at_1_per_μm_eV": 2.5, "onset_above_band_gap_eV": 0.21, "onset_of_direct_absorption_at_10_per_μm_eV": 2.6, "direct_absorption_at_589_nm_per_μm": 0, "efficiency_of_an_ideal_solar_cell_0.5_μm_thick_by_direct_absorption_percent": 10.7}, "ground_state": {"method": "r²SCAN", "program": "our DFT code", "energy_above_hull_meV_per_atom": 85, "magnetic_order": "antiferromagnetic"}, "repeats": [{"of": "an absorption spectrum", "report": ["Where the record gives no value, any figure that this repeat has for it isn't a value either.", "Optical spectrum by independent particles, in VASP with r²SCAN, on the structure that r²SCAN relaxed in our DFT code, without excitons, local fields, phonons or spin–orbit coupling. It takes from our DFT code what the highest bands add to ε₁. VASP's own direct gap at our DFT code's k-point is 0.76 eV, against 0.75 in our DFT code. VASP's spectrum is moved to the first run's gaps in HSE06, which weren't repeated here.", "It gives: Kane energy of the transition across the least direct gap, 0.00 eV; photon energy at which absorption reaches 1 per μm, 2.46 eV; height of the onset of absorption above the band gap, 0.17 eV; absorption coefficient at 589 nm, 0.00 per μm; spread of the onset of absorption between polarisations, 0.11 eV; refractive index at 589 nm, 2.42; birefringence at 589 nm, 0.008; electronic permittivity by independent particles, 5.02; long-wave birefringence by independent particles, 0.041; limiting solar efficiency of a film 500 nm thick, 10.7%."]}], "notes_on_the_results": {"notes": ["Every transition is moved up by 1.61 eV, which makes the least direct gap 2.36 eV, as in HSE06. The band gap in HSE06 is 2.29 eV, and without phonons nothing is absorbed between the two.", "The transition across r²SCAN's least direct gap is forbidden or nearly so: its Kane energy 2|p|²/m is under 0.01 eV. No transition at that point up to 3.0 eV higher has a mean Kane energy of 1 eV.", "Some polarisation reaches 1 per μm at 2.37 eV, and at 2.51 eV all of them do, a spread of 0.14 eV. By axis, it is first reached at 2.51 eV across c and 2.37 eV along c. In between, the strongest absorption falls back to 1.3 per μm, at 2.50 eV.", "Up to 9 eV, the mean ε₂, smoothed by 0.1 eV, has peaks of 2.7 at 2.7 eV, 3.0 at 3.6 eV, 5.8 at 5.6 eV and 6.2 at 7.6 eV.", "The mean index rises by 0.4970 from 656 to 486 nm, for an Abbe number of 2.9, which doesn't count, since the crystal absorbs at or near those wavelengths.", "Sunlight (AM1.5G) offers 9.1 mA/cm² above the band gap of 2.29 eV, of which a film 500 nm thick on a mirror, with no reflection at its front, absorbs 5.9 by direct transitions. With only the radiative loss of a perfect absorber with that gap, a film's efficiency would be 10.7%. That is as uncertain as the absorption near the edge.", "The shift exceeds the gap that it corrects, so the strength of the absorption near the edge is uncertain. Where that absorption is strong, the index is uncertain too, even at long wavelengths. In a magnet one shift for all transitions is crude, and those within an ion's own shell, which colour many such crystals, are missing. If p, d or f levels of Pa form a band edge, spin–orbit coupling mixes them, which can brighten a weak or forbidden transition, though not one that parity forbids, and can shrink the spread between polarisations. r²SCAN misplaces the f levels of Pa, so the transitions from or to them are unreliable.", "The remaining notes are on the crystal's structure and ground state.", "Without a U, the gap in r²SCAN of a compound with moments on an open d shell can be several times too narrow."]}, "run_times": {"this_property": ["Our DFT code, HSE06 single point with band energies (24 atoms, 36 k-points, bands at 6 k-points, spin-polarised): 4.0 min on 16 vCPUs (AMD EPYC).", "Our DFT code, r²SCAN single point with independent-particle optics, 2 runs (24 atoms, 128 k-points, spin-polarised): 40 s (1 k-point for the optics, 75 empty bands) and 7.7 min (112 empty bands, k·p interpolation between the k-points) on 16 vCPUs.", "Together these used 3.3 vCPU-hours."]}}